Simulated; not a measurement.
{"formula": "UVN2", "space_group": "Pnma", "property": "magnetic ground state among collinear orders", "method": {"name": "r²SCAN", "program": "dft", "known_error": "On compounds of Ce, Yb and the actinides in our tests, it told rightly whether a magnet has a net moment or is an antiferromagnet in 29 of 41, and gave moments to 30 of 43 that have no magnetic order."}, "notes": ["The moments are spins alone, and a site's is that within a sphere whose radius is about 0.4 of its atom's shortest bond.", "A label such as N2 counts that element's sites, in the structure's order.", "The values with spin–orbit coupling rest on a further run, with no atom moved and the spins started along c. All the others leave it out.", "A partly filled 5f shell has several states in r²SCAN, and a calculation can end in one that is up to 0.1 eV per atom above the lowest, with another gap and another ranking of the magnetic orders. In our tests, r²SCAN's volumes for metals with moments on uranium ran from 4% too small to 7% too large. In our tests against measurement, r²SCAN bound U₂N₃ too strongly, by 0.12 to 0.15 eV per atom, though it had UN's formation energy right.", "The moments on uranium are the spins alone, without the orbital moment, which opposes the spin and is usually as large or larger. The real moments on uranium, and their order, may be quite different, and in many such metals they vanish.", "DFT can miss strong correlation in the 5f bands of uranium, so the real states at the Fermi level may be quite different.", "r²SCAN can give a metal moments that are too large, or that the real one lacks, and can choose the wrong order."], "caution": "Some of these results are doubtful; see the notes after them.", "values": {"magnetic_order": "antiferromagnetic", "kind_of_order_is_decided_in_this_method": false, "net_moment_μB_per_formula_unit": 0.0, "site_moments_μB": {"U": [1.13, -1.13], "V": [0.65, -0.65, 0.6, -0.6], "N2": [0.06, -0.06, 0.03, -0.03]}, "with_spin_orbit": {"sizes_of_spin_moments_μB": {"U": 0.91, "V": 0.59}}, "without_it_on_the_same_k_points": {"sizes_of_spin_moments_μB": {"U": 1.13, "V": 0.63}}, "list_of_orders": [{"order": "parallel spins on U with V opposed (0.3 μB on V)", "energy_meV_per_magnetic_atom": 0}, {"order": "spins opposed in none of the V–V pairs at 2.72 Å, all of the U–V pairs at 3.18 Å, all at 3.22 Å, none of the U–U pairs at 3.52 Å, none at 3.56 Å, none of the V–V pairs at 4.24 Å, all of the U–V pairs at 4.37 Å and all at 4.51 Å (0.2 to 0.5 μB on only 3/4 of the V)", "energy_meV_per_magnetic_atom": 0.0}, {"order": "spins opposed in all of the U–V pairs at 3.18 Å, all at 3.22 Å, none of the U–U pairs at 3.52 Å, none at 3.56 Å, all of the U–V pairs at 4.37 Å and all at 4.51 Å (0.5 μB on only half of the V)", "energy_meV_per_magnetic_atom": 0.0}, {"order": "the ground state's order (spins opposed in all of the V–V pairs at 2.72 Å, half of the U–V pairs at 3.18 Å, half at 3.22 Å, none of the U–U pairs at 3.52 Å, all at 3.56 Å, all of the V–V pairs at 4.24 Å, half of the U–V pairs at 4.37 Å and half at 4.51 Å)", "energy_meV_per_magnetic_atom": 1.3}, {"order": "spins opposed in all of the V–V pairs at 2.72 Å, half of the U–V pairs at 3.18 Å, 1/3 at 3.22 Å, all of the U–U pairs at 3.52 Å, all at 3.56 Å, all of the V–V pairs at 4.24 Å, all of the U–V pairs at 4.37 Å and all at 4.51 Å", "energy_meV_per_magnetic_atom": 14.4}]}, "structure": {"cell": {"a": 5.499, "b": 3.142, "c": 10.695}, "sites": [["U", "4c", 0.0757, 0.25, 0.1444], ["V", "4c", 0.4301, 0.25, 0.9024], ["N", "4c", 0.1699, 0.25, 0.7534], ["N", "4c", 0.2408, 0.25, 0.4919]], "relaxed_in": "r²SCAN", "starting_structure": "a measured one from the Crystallography Open Database"}, "ground_state": {"method": "r²SCAN", "program": "dft", "energy_above_hull_meV_per_atom": 0}, "notes_on_the_results": {"notes": ["By their coarse meshes of k-points, the list's energies can be several meV off.", "The magnetic order is undecided, since the lowest states are too close to rank with confidence. One of them has a net moment of 1.1 μB per formula unit, and the values are for another. Spins are opposed in all of the V–V pairs at 2.72 Å and in none of the U–U pairs at 3.14 Å. The pairs that N bridges at over 140° are V–N–V at 4.26 Å (176°), all opposed; U–N–V at 4.39 Å (175°) and 4.51 Å (166°), half opposed; and U–N–U at 4.75 Å (179°), all opposed.", "This is the lowest state found from 56 collinear starts. The list's distances and energies, per U or V atom, are from rougher runs with fewer k-points, on the structure relaxed from parallel spins. With the two compared states relaxed and with the full k-points, this state lies 2.0 meV per U or V atom below the state whose large U spins are parallel. The list leaves out further states, from 0.0 up."]}}